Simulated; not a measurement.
{"formula": "FeRhTeO6", "space_group": "P4_2nm", "property": "dielectric response", "method": {"name": "r²SCAN+U (U = 2.5 eV on Fe) finite displacements for the vibrations and the Born charges, by forces and Berry phases, and HSE06 perturbation theory for the electronic permittivity, at 0 K, in its magnetic order and averaged over that order's domains", "program": "dft", "known_error": "In our tests of this method on magnetic insulators in which HSE06 gave a value, most of them with a U, the electronic permittivity was typically 5% from the measured one (12 crystals, whose mean errors reached 10%), and the static one typically 7% (15, many measured at room temperature, whose mean errors reached 21%)."}, "notes": ["Perturbation theory here doesn't take r²SCAN with spin, so the electronic permittivity is HSE06's, on the same structure.", "The indices and the reflectance, at normal incidence, hold well below the gap and above the vibrations, and the polarisability is by Clausius and Mossotti's relation. A single permittivity is a mean over directions, and the single index and the reflectance follow from the mean electronic permittivity. The principal indices are listed lowest first, and the birefringence is their spread.", "Tensors have x along a and y in the plane of a and b, and a Born tensor is that of the atom at its site's listed position, with a row for each direction of the field. An element's sites are numbered in the structure's order.", "The listed frequencies are harmonic, at Γ and transverse, with each degenerate set given once. Stability away from Γ wasn't calculated.", "The static permittivity is for a cell that keeps its shape, so it leaves out any part from a piezoelectric strain.", "The values leave out spin–orbit coupling.", "The remaining notes are on the crystal's structure and ground state.", "In our tests on oxides, the gap in r²SCAN with a U missed measured ones by 0.5 eV on average, and was about as often too wide as too narrow.", "r²SCAN+U can choose the wrong magnetic order, or give one to a crystal that really has none."], "caution": "Some of these results are doubtful; see the notes after them.", "structure": {"cell": {"a": 4.616, "c": 9.185}, "sites": [["Fe", "2a", 0, 0, 0], ["Rh", "2a", 0, 0, 0.33], ["Te", "2a", 0, 0, 0.6652], ["O", "4c", 0.1901, 0.1901, 0.8272], ["O", "4c", 0.1917, 0.1917, 0.503], ["O", "4c", 0.2019, 0.2019, 0.1613]], "relaxed_in": "r²SCAN+U (U = 2.5 eV on Fe)", "starting_structure": "a calculated one from the Alexandria database"}, "values": {"static_permittivity": 12.8, "electronic_permittivity": 5.64, "ionic_permittivity": 7.12, "refractive_index": 2.38, "principal_refractive_indices": [2.299, 2.299, 2.522], "birefringence": 0.223, "reflectance_below_the_gap": 0.166, "electronic_polarisability_Å3_per_formula_unit": 14.2, "static_permittivity_tensor": [[12.8, 0, 0], [0, 12.8, 0], [0, 0, 12.7]], "electronic_permittivity_tensor": [[5.28, 0, 0], [0, 5.28, 0], [0, 0, 6.36]], "born_charges_e": [{"site": "Fe", "mean": 4.34, "tensor": [[4.08, -0.57, 0], [-0.57, 4.08, 0], [0, 0, 4.85]]}, {"site": "Rh", "mean": 2.16, "tensor": [[2.01, -0.72, 0], [-0.72, 2.01, 0], [0, 0, 2.44]]}, {"site": "Te", "mean": 5.83, "tensor": [[5.78, -1.09, 0], [-1.09, 5.78, 0], [0, 0, 5.93]]}, {"site": "O1", "mean": -2.1, "tensor": [[-2.07, -0.96, -0.09], [-0.96, -2.07, -0.09], [-0.05, -0.05, -2.14]]}, {"site": "O2", "mean": -1.92, "tensor": [[-1.81, -0.8, -0.06], [-0.8, -1.81, -0.06], [-0.21, -0.21, -2.13]]}, {"site": "O3", "mean": -2.15, "tensor": [[-2.05, -1.04, 0.05], [-1.04, -2.05, 0.05], [0.3, 0.3, -2.35]]}], "infrared_active_frequencies_cm-1": [119, 165, 224, 240, 271, 291, 295, 299, 328, 328, 483, 501, 515, 552, 560, 570, 580, 610, 634, 646, 719, 751], "permittivity_that_each_adds": [0.01, 0.03, 1.42, 0.8, 0.04, 0.03, 0.21, 0.6, 0.0, 0.85, 0.2, 1.36, 0.0, 0.01, 0.11, 0.51, 0.0, 0.05, 0.86, 0.01, 0.0, 0.0], "other_optical_frequencies_cm-1": [105, 192, 204, 255, 259, 294, 309, 359, 367, 522, 593, 631, 664, 735, 750], "highest_polar_longitudinal_frequency_cm-1": 752}, "ground_state": {"method": "r²SCAN+U", "program": "dft", "energy_above_hull_meV_per_atom": 0, "magnetic_order": "antiferromagnetic"}, "notes_on_the_results": {"notes": ["Of the 7.12 that the ions add to the mean permittivity, 1.42 comes from the vibration at 224 cm⁻¹ (kinetic energy 62% Fe, 26% O and 12% Rh), 1.36 from that at 501 cm⁻¹ (76% O and 14% Rh) and 0.86 from that at 634 cm⁻¹ (92% O). The polar vibrations' mean frequency, weighted by what each adds and taken over inverse squares, is 316 cm⁻¹.", "The lowest optical vibration's kinetic energy is 100% O, and the highest one's 98% O.", "Where the gap without exact exchange is narrow or closed, as it is here, HSE06's electronic permittivity can be far off.", "A comparison in PBEsol, with a U of 3.5 eV on Fe, on the crystal relaxed again, gave no result. In PBEsol+U the least direct gap is only 0.29 eV, under our limit of 0.3 eV, below which the response to a field may not be converged. That relaxation, and any run in PBEsol with phonons or Berry phases, count in this record's times, but not in its values."]}, "run_times": {"this_property": ["r²SCAN+U finite-difference Γ-point phonons with their ground state (36 atoms, 72 k-points, spin-polarised): 37 min on 16 vCPUs (AMD EPYC).", "r²SCAN+U single point with Berry-phase polarisation, 55 runs (36 atoms, 128 k-points, spin-polarised): 42 s to 2.4 min each on 16 vCPUs (AMD EPYC), summing to 1.7 h.", "HSE06 single point (36 atoms, 24 k-points, spin-polarised): 99 s on 16 vCPUs (AMD EPYC).", "HSE06 DFPT permittivity and Born charges with their ground state (36 atoms, 24 k-points, further k-points of its own for the field's response, spin-polarised): 13 min on 32 vCPUs (AMD EPYC).", "PBEsol+U single point (36 atoms, 24 k-points, spin-polarised): 30 s on 4 vCPUs (AMD EPYC).", "PBEsol+U single point, 2 runs (36 atoms, 96 k-points, spin-polarised): 34 to 36 s each on 16 vCPUs (AMD EPYC).", "PBEsol+U relaxation (36 atoms, 60 k-points, spin-polarised, 7 steps): 47 s on 16 vCPUs (AMD EPYC).", "PBEsol+U single point with band energies, 2 runs (36 atoms, 96 k-points, spin-polarised): 35 s (bands at 5 k-points) and 96 s (bands at 86 k-points) on 16 vCPUs (AMD EPYC).", "Together these used 45 vCPU-hours."]}}